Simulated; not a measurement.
{"formula": "YSnF7", "space_group": "P2_1", "property": "Bader charges", "method": {"name": "r²SCAN, with Bader's analysis of the density", "program": "our DFT code", "known_error": "In our tests on over 100 crystals, our DFT code's and VASP's mean charges of an element differed by 0.01 e in the median, and by about 0.3 e at most, in perchlorates, where our DFT code's match a calculation with all the electrons."}, "notes": ["A Bader charge is not an oxidation state: in a salt it's usually smaller, and in an alloy it also counts how the atoms share the space.", "Our own script averages the atoms' charges, and gives any maximum of the density on a bond between two like atoms of a non-metal or metalloid to those atoms.", "The values leave out spin–orbit coupling.", "The remaining notes are on the crystal's structure and ground state.", "A real form can lie above another if it is made at high pressure or temperature. DFT can also misrank two forms, as r²SCAN puts rutile above anatase, and hcp Co above bcc.", "The gap of a halide in r²SCAN is typically 25 to 35% too narrow, by our tests."], "caution": "The crystal's structure or ground state is in some doubt; see the notes after the results.", "values": {"mean_charges_e": {"Y": 2.46, "Sn": 2.89, "F": -0.76}, "mean_basin_volumes_Å3": {"Y": 11.8, "Sn": 9.2, "F": 15.4}}, "structure": {"cell": {"a": 5.962, "b": 5.681, "c": 8.134, "beta": 102.74}, "sites": [["Y", "2a", 0.1563, 0, 0.1884], ["Sn", "2a", 0.3123, -0.0084, 0.7258], ["F", "2a", 0.0553, 0.2149, 0.706], ["F", "2a", 0.0384, 0.2972, 0.0192], ["F", "2a", 0.1074, 0.7143, 0.708], ["F", "2a", 0.2666, 0.9982, 0.4797], ["F", "2a", 0.3691, 0.991, 0.973], ["F", "2a", 0.4546, 0.7439, 0.2591], ["F", "2a", 0.4339, 0.2673, 0.2674]], "relaxed_in": "r²SCAN", "starting_structure": "a measured one from the Crystallography Open Database"}, "ground_state": {"method": "r²SCAN", "program": "our DFT code", "energy_above_hull_meV_per_atom": 8, "magnetic_order": "none"}, "notes_on_the_results": {"notes": ["The basins leave out 4% of the cell, where the density is under 0.001 electrons per bohr³.", "The remaining notes are on the crystal's structure and ground state.", "The crystal lies 8 meV per atom above another structure of this formula, one from the Materials Project in space group P2_1/c."]}, "run_times": {"this_property": ["Our DFT code, r²SCAN single point with Bader charges (18 atoms, 160 k-points): 15 s on 16 vCPUs (AMD EPYC)."]}}